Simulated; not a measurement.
{"formula": "Li4BaB2N4", "space_group": "P-1", "property": "band gap", "method": {"name": "HSE06, without phonons or spin–orbit coupling, but for the values that name the coupling", "program": "dft", "known_error": "In our tests on crystals other than halides to which it gave 4 to 6 eV, HSE06 missed 14 measured band gaps by 0.4 eV on average, nearly always too narrow, and 28 edges of absorption by as much, either way."}, "notes": ["HSE06's band edges were sought on its k-mesh, at points where the ground state's bands lie at or near their edges, and where its own levels pointed to a narrower gap. So a place that symmetry doesn't fix is usually taken from those bands, and is only rough.", "Coordinates of k are in the reciprocal axes of the conventional cell."], "structure": {"cell": {"a": 5.319, "b": 5.835, "c": 8.572, "alpha": 80.66, "beta": 73.96, "gamma": 89.78}, "sites": [["Li", "2i", 0.0401, 0.1671, 0.3885], ["Li", "2i", 0.1637, 0.5734, 0.8687], ["Li", "2i", 0.1687, 0.9858, 0.8668], ["Li", "2i", 0.4375, 0.832, 0.6081], ["Ba", "2i", 0.3401, 0.6868, 0.251], ["B", "2i", 0.2084, 0.3422, 0.6029], ["B", "2i", 0.3032, 0.225, 0.0933], ["N", "2i", 0.136, 0.2469, 0.0012], ["N", "2i", 0.1919, 0.5637, 0.6222], ["N", "2i", 0.2032, 0.1148, 0.5955], ["N", "2i", 0.4767, 0.205, 0.1809]], "relaxed_in": "r²SCAN", "starting_structure": "a calculated one from the Open Quantum Materials Database"}, "values": {"band_gap_eV": 4.28, "gap_type": "indirect", "valence_top_at": "zone-boundary point k = (0.5, 0, 0)", "conduction_bottom_at": "near k = (0.02, 0.01, −0.4)", "least_direct_gap_eV": 4.7, "least_direct_gap_at": "near k = (0.13, 0, −0.26)", "band_gap_with_spin_orbit_eV": 4.28}, "ground_state": {"method": "r²SCAN", "program": "dft", "energy_above_hull_meV_per_atom": 0, "band_gap_eV": 3.63, "magnetic_order": "none"}, "notes_on_the_results": {"notes": ["Spin–orbit coupling doesn't change the gap in r²SCAN on this structure, and so is taken not to change HSE06's."]}, "run_times": {"this_property": ["HSE06 single point with band energies (22 atoms, 24 k-points, bands at 4 k-points): 23 s on 16 vCPUs (Intel Xeon).", "r²SCAN+SOC single point with band energies (22 atoms, 50 k-points, with a search for the band edges over many further k-points): 14 s on 16 vCPUs (AMD EPYC).", "Together these used 9.9 vCPU-minutes.", "Of these, the runs added for a study of the band edges with spin–orbit coupling (methods run: r²SCAN+SOC) used 3.7 vCPU-minutes.", "A calculation may also rest on runs that weren't added for it."]}}